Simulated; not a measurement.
{"formula": "Sn4Se3S2", "space_group": "C2/m", "property": "surface energy and work function", "of": {"face": "(2 0 -1)", "terminations": ["half a plane of Sn, with S at 0.98 Å beneath it as cut", "half a plane of Sn, with Se at 0.73 Å beneath it as cut"]}, "method": {"name": "r²SCAN+rVV10 on a slab", "program": "dft", "known_error": "In our r²SCAN tests, work functions were 0.2 eV too low on average and up to 0.7 (37 faces of 16 crystals), and five elements' mean surface energies within 21% of measurement; compounds' are untested."}, "notes": ["The surface stress is rough: in our test on one face of a metal, it went from 0.8 to 1.9 N/m with the mesh and the thickness.", "The cut leaves half of one plane on each side, and a face that ends in a whole plane can have very different values.", "The cut breaks 12.6 Sn–Se (2.82 to 2.99 Å) and 1.4 Sn–S (2.77 Å) bonds per nm², for the two new faces together.", "The slab's two sides differ, so its energy and stress are their means, and any pair of numbers is in the order of the terminations.", "The slab is bare and stoichiometric. A learned potential (PET-OMat) chose its cut and starting positions, from which r²SCAN+rVV10 relaxed it, with its middle held. A reconstruction may have been missed, and no other thickness was tried.", "The values leave out spin–orbit coupling."], "caution": "Some of these results are doubtful; see the notes after them.", "values": {"mean_surface_energy_J_per_m2": 0.3, "work_function_eV": [4.43, 4.99], "mean_tensile_surface_stress_averaged_over_directions_N_per_m": 0.7, "outer_atoms_move_out_from_slab_middle_A": [{"Sn": -0.05}, {"Sn": 0.15}]}, "structure": {"cell": {"a": 13.532, "b": 4.088, "c": 10.129, "beta": 121.91}, "sites": [["Sn", "4i", 0.2089, 0, 0.3165], ["Sn", "4i", 0.4007, 0, 0.1071], ["Se", "2a", 0, 0, 0], ["Se", "4i", 0.19, 0, 0.795], ["S", "4i", 0.3863, 0, 0.6133]], "relaxed_in": "r²SCAN+rVV10", "starting_structure": "a calculated one from the Alexandria database", "slab": {"atoms": 36, "thickness_A": 13.4, "surface_cell": {"a": 4.09, "b": 17.43, "gamma": 90.0}}}, "ground_state": {"method": "r²SCAN+rVV10", "program": "dft", "energy_above_hull_meV_per_atom": 73, "magnetic_order": "none"}, "notes_on_the_results": {"notes": ["The atoms of so soft a crystal can stay where the learned potential left them, with forces under the limit, so the outer atoms' moves are unsure.", "Another cut of this face gives 0.27 J/m², as the mean of its two sides.", "Another cut of this face gives 0.29 J/m²."]}, "run_times": {"this_property": ["The learned potential PET-OMat, first guess at the structure, which DFT may not use (9 atoms): 8 s on 4 vCPUs (AMD EPYC).", "The learned potential PET-OMat, screening and relaxations of candidate slabs, 4 runs (at most 112 atoms): from 36 s (1 face) to 8.6 min (18 faces) on 16 vCPUs, summing to 12 min.", "r²SCAN+rVV10 relaxation in a fixed cell, 5 runs (cell with vacuum): from 38 s (18 atoms, 45 k-points, 6 steps) to 2.3 min (36 atoms, 20 k-points, 17 steps) on 16 vCPUs, summing to 8.4 min.", "r²SCAN+rVV10 single point, 9 runs: from 31 s (9 atoms, 980 k-points) to 4.3 min (18 atoms, 560 k-points) on 16 vCPUs, summing to 11 min.", "r²SCAN+rVV10 single point with band energies (36 atoms, 42 k-points, bands at 17 k-points, cell with vacuum): 91 s on 16 vCPUs (AMD EPYC).", "Together these used 8.8 vCPU-hours.", "These runs were for 5 cuts of its faces together."]}}